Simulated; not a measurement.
{"material": "amorphous SiO₂/largely crystalline HfO₂ with an oxide layer of 75% Mo and 25% In", "family": "dipole layers between amorphous silica and largely crystalline hafnia", "design": {"dopant": "Mo", "codopant": "In", "share": 25}, "added_cations_1e14_per_cm2": {"In": 1.81, "Mo": 5.44}, "method": "Learned potentials made this structure. NEP89 quenched the two films, and PET-MAD relaxed them, and then, with every mass set to 25 u, melted the middle of the stack at 5000 K, held it at 3200 K for 4.5 ps, cooled it to 1400 K in 9 ps and then to 100 K, and relaxed it. r²SCAN at 500 eV (PAW, Γ point, dipole correction) then relaxed it for up to 12 steps, towards 0.12 eV/Å. Atoms tagged 0 stayed where the potentials put them, and those tagged 2 moved as one body. The undoped stacks' and crystalline oxides' values were calculated beforehand in the DFT code, with the same PAW files. A threshold shift is the vacuum step of a blank, which is the same stack with a layer of HfO₂, less this stack's.", "check_against_measurements": "This method missed its check: for six elements, differences between mean shifts were 0.32 V off, where 0.25 was allowed and predicting no change gives 0.44. That supports a large change's direction, and not its size. The other quantities are unchecked. No measured shift was compared for In. No measured shift was compared for Mo.", "limits": "There is no silicon channel, gate metal or fixed charge, and the layer was put at the interface by hand. The potentials have no explicit long-range electrostatics. PET-MAD's energies favour large dipoles more than r²SCAN's do, so it probably exaggerates differences between layers. The slab's free faces can set its gap. The melt's height is fixed by an assumed volume for each oxide, which the added thickness mostly repeats.", "note": "This is one small glass. Its step scatters from glass to glass by 0.6 to 1.2 V, depending on the layer, so only the mean of many is a prediction. A state's shares are as the DFT code divides it among the atoms, and another division would give other shares.", "zero_of_the_shifts": "The blank only adds HfO₂ to HfO₂, which should shift nothing, yet its vacuum step lies 0.26 ± 0.05 V from that of the stack with no layer, for an unknown cause. So the zero of these shifts is unsure by about that much, and those from the blank were mostly more negative than the measured ones.", "threshold_shift_of_all_cells_V": {"mean": -0.289, "standard_error": 0.073, "cells": 125, "mean_from_the_stack_with_no_layer": -0.028}, "r2SCAN": {"vacuum_step_hafnia_less_silica_eV": -1.116, "slab_gap_eV": 2.598, "highest_filled_state_shares": {"Si": 0.0, "O": 0.93, "Hf": 0.06, "Mo": 0.01, "In": 0.0}, "lowest_empty_state_shares": {"Si": 0.0, "O": 0.37, "Hf": 0.02, "Mo": 0.53, "In": 0.08}, "threshold_shift_V": -0.257, "largest_force_left_eV_per_angstrom": 0.917, "dopants": {"In": {"effective_coordination_number": 5.15, "oxygen_bond_angstrom": 2.144, "share_of_its_oxygens_on_Si": 0.1, "share_of_its_oxygens_on_Hf": 0.4}, "Mo": {"effective_coordination_number": 3.86, "oxygen_bond_angstrom": 1.78, "share_of_its_oxygens_on_Si": 0.04, "share_of_its_oxygens_on_Hf": 0.42}}, "Si_O_Si_bridges": 47, "oxygens_on_one_Si": 2, "O_O_bonds": 0}, "structure_from_the_learned_potentials": {"cell_angstrom": [10.5, 10.5, 30.0], "elements": "Si Si Si O Si O Si O O O O Si Si Si Si O O Si O Si Si O O Si O Si O O Si O O Si O Si O Si Si O Si Si Si O O O O O O O O Si O O O O Si O O O O O O O O O O O O O O O O O O Hf Hf O O O O O O O O O Hf O O O O O O O O Hf O O O Hf O Hf O O Hf O Hf Hf Hf O O O Hf O O Hf Hf O O Hf O O Hf Hf O O O Hf Hf O O Hf Hf O Hf O O O O Hf Hf O O Hf O O O Mo O O O O O Mo O O Mo O O O Mo Mo In O O O O O O O O In Mo O O", "tags": "10111100011101110101110110100110100001000111000001010100100100000101011121111211211122212221211122121122112222222211222211212111121121211212122111111111111111111111111111111", "positions_angstrom": [[2.896, 6.447, 11.354], [4.583, 10.281, 6.025], [5.698, 5.907, 10.932], [8.994, 10.012, 11.917], [2.158, 9.029, 13.037], [8.32, 3.799, 9.974], [7.96, 3.932, 8.411], [3.571, 0.845, 5.267], [2.392, 4.998, 7.529], [4.011, 6.762, 18.863], [5.824, 6.813, 9.594], [8.494, 6.196, 11.7], [2.43, 1.911, 5.784], [2.13, 0.935, 11.222], [4.618, 3.178, 10.27], [2.972, 0.867, 9.831], [4.439, 0.126, 7.628], [1.864, 3.789, 11.184], [9.932, 1.533, 7.283], [9.429, 3.622, 11.122], [9.537, 0.791, 11.101], [4.416, 6.237, 11.834], [4.771, 2.489, 8.806], [9.889, 8.686, 11.968], [5.668, 4.364, 10.477], [3.667, 1.329, 8.43], [2.053, 2.382, 11.977], [2.744, 3.464, 5.356], [8.448, 7.494, 6.582], [2.583, 8.941, 14.566], [0.612, 0.533, 10.865], [3.612, 7.319, 6.312], [2.43, 7.805, 12.048], [7.721, 10.218, 5.843], [0.664, 5.128, 5.663], [2.115, 6.365, 8.361], [6.062, 6.389, 8.051], [9.257, 2.19, 11.847], [2.249, 4.91, 5.904], [8.604, 1.15, 8.137], [9.87, 1.815, 5.68], [1.947, 5.24, 11.907], [10.421, 8.348, 10.454], [8.746, 6.481, 10.108], [9.361, 3.34, 5.342], [0.924, 1.578, 5.215], [7.606, 2.42, 7.952], [9.434, 7.773, 7.86], [8.337, 8.736, 5.541], [9.918, 7.269, 9.312], [4.711, 6.505, 7.19], [3.117, 3.797, 10.169], [7.852, 10.403, 7.456], [9.09, 7.423, 12.567], [9.651, 4.77, 6.086], [9.295, 4.494, 7.658], [0.623, 6.288, 8.948], [6.132, 10.405, 5.498], [3.072, 6.178, 5.256], [9.21, 4.831, 12.171], [4.128, 8.732, 5.726], [7.008, 7.414, 7.276], [8.808, 6.131, 5.751], [6.715, 4.896, 8.04], [2.352, 7.602, 7.322], [4.672, 0.868, 14.462], [8.712, 0.802, 5.1], [2.968, 6.569, 9.733], [2.51, 1.845, 7.411], [8.853, 0.806, 9.659], [6.922, 6.156, 11.929], [0.413, 3.7, 10.47], [8.538, 1.748, 24.827], [0.188, 8.777, 19.285], [3.249, 3.342, 20.682], [1.27, 6.756, 15.328], [2.179, 2.626, 18.901], [8.507, 3.498, 22.872], [3.78, 8.54, 17.14], [7.246, 3.925, 18.921], [0.853, 8.734, 24.9], [4.452, 1.683, 21.212], [7.155, 5.362, 20.904], [0.88, 8.366, 17.333], [4.662, 5.236, 23.356], [8.541, 8.74, 24.836], [8.505, 10.487, 22.88], [6.271, 7.363, 19.55], [5.782, 3.489, 23.06], [3.292, 1.74, 24.838], [8.51, 6.998, 22.871], [7.208, 1.72, 20.226], [0.537, 6.992, 23.071], [0.347, 5.459, 19.577], [1.972, 4.969, 20.69], [6.364, 8.978, 17.36], [3.293, 8.731, 24.827], [7.251, 6.989, 24.453], [9.609, 1.74, 21.265], [9.918, 5.244, 23.358], [4.481, 5.232, 21.169], [4.133, 1.347, 17.368], [7.246, 3.494, 24.453], [3.258, 6.969, 22.878], [8.123, 7.223, 20.81], [0.467, 1.626, 19.703], [9.918, 8.739, 23.369], [3.252, 10.493, 22.882], [3.253, 3.48, 22.873], [3.291, 5.227, 24.833], [9.918, 1.741, 23.365], [0.851, 1.742, 24.895], [0.848, 5.242, 24.89], [7.249, 10.491, 24.461], [3.277, 0.086, 20.795], [7.186, 8.992, 21.001], [0.53, 3.491, 23.074], [2.002, 10.487, 24.47], [6.102, 8.737, 24.884], [0.531, 10.489, 23.087], [2.446, 6.778, 16.898], [3.146, 6.794, 20.767], [6.097, 5.24, 24.882], [1.91, 1.752, 21.136], [8.538, 5.248, 24.823], [0.132, 8.309, 15.484], [5.812, 5.287, 19.393], [7.669, 1.359, 17.267], [1.653, 10.236, 19.588], [2.001, 6.983, 24.463], [8.239, 0.098, 20.805], [9.737, 8.769, 21.197], [4.661, 1.741, 23.362], [4.636, 3.602, 19.19], [6.099, 1.746, 24.886], [9.401, 7.054, 19.191], [1.393, 7.37, 20.052], [4.669, 8.735, 23.36], [8.339, 3.577, 20.634], [5.777, 10.49, 23.076], [10.031, 3.54, 19.476], [2.002, 3.487, 24.461], [5.783, 6.986, 23.062], [8.723, 4.636, 16.402], [6.574, 5.627, 14.735], [9.294, 1.259, 16.519], [4.067, 3.822, 13.926], [9.291, 2.213, 15.147], [6.798, 0.646, 12.749], [4.795, 10.054, 19.29], [6.615, 6.09, 17.451], [2.442, 2.077, 17.111], [2.682, 10.364, 12.299], [0.485, 8.966, 13.189], [5.63, 1.756, 13.209], [1.415, 5.527, 17.918], [6.507, 3.076, 13.916], [1.951, 0.736, 16.014], [5.019, 4.535, 15.157], [5.208, 8.508, 18.502], [6.057, 2.234, 18.348], [3.897, 8.663, 21.223], [5.508, 3.46, 16.432], [2.558, 3.467, 16.177], [9.623, 5.328, 21.265], [0.279, 1.791, 17.543], [9.619, 10.101, 15.92], [4.013, 5.813, 15.93], [9.549, 0.035, 19.213], [3.755, 10.148, 15.805], [7.757, 5.974, 16.112], [4.814, 2.167, 11.524], [8.862, 7.391, 15.751]]}, "structure_after_r2SCAN": {"cell_angstrom": [10.5, 10.5, 30.0], "elements": "Si Si Si O Si O Si O O O O Si Si Si Si O O Si O Si Si O O Si O Si O O Si O O Si O Si O Si Si O Si Si Si O O O O O O O O Si O O O O Si O O O O O O O O O O O O O O O O O O Hf Hf O O O O O O O O O Hf O O O O O O O O Hf O O O Hf O Hf O O Hf O Hf Hf Hf O O O Hf O O Hf Hf O O Hf O O Hf Hf O O O Hf Hf O O Hf Hf O Hf O O O O Hf Hf O O Hf O O O Mo O O O O O Mo O O Mo O O O Mo Mo In O O O O O O O O In Mo O O", "tags": "10111100011101110101110110100110100001000111000001010100100100000101011121111211211122212221211122121122112222222211222211212111121121211212122111111111111111111111111111111", "positions_angstrom": [[2.928, 6.49, 11.302], [4.583, 10.281, 6.025], [5.717, 5.934, 10.956], [9.062, 10.092, 11.982], [2.293, 9.031, 12.962], [8.306, 3.837, 9.98], [7.96, 3.932, 8.411], [3.571, 0.845, 5.267], [2.392, 4.998, 7.529], [4.058, 6.818, 18.668], [5.842, 6.808, 9.596], [8.528, 6.27, 11.72], [2.43, 1.911, 5.784], [2.157, 0.986, 11.217], [4.582, 3.212, 10.246], [2.95, 0.858, 9.804], [4.439, 0.126, 7.628], [1.853, 3.85, 11.15], [9.932, 1.533, 7.283], [9.43, 3.686, 11.117], [9.586, 0.834, 11.092], [4.432, 6.307, 11.841], [4.771, 2.489, 8.806], [9.968, 8.772, 11.944], [5.643, 4.376, 10.534], [3.667, 1.329, 8.43], [2.013, 2.443, 11.942], [2.744, 3.464, 5.356], [8.448, 7.494, 6.582], [2.989, 8.753, 14.357], [0.652, 0.53, 10.866], [3.612, 7.319, 6.312], [2.414, 7.906, 11.826], [7.721, 10.218, 5.843], [0.664, 5.128, 5.663], [2.115, 6.365, 8.361], [6.062, 6.389, 8.051], [9.339, 2.24, 11.812], [2.249, 4.91, 5.904], [8.604, 1.15, 8.137], [9.87, 1.815, 5.68], [1.986, 5.292, 11.888], [10.415, 8.44, 10.411], [8.777, 6.531, 10.132], [9.361, 3.34, 5.342], [0.924, 1.578, 5.215], [7.606, 2.42, 7.952], [9.434, 7.773, 7.86], [8.337, 8.736, 5.541], [9.932, 7.311, 9.314], [4.711, 6.505, 7.19], [3.088, 3.834, 10.113], [7.852, 10.403, 7.456], [9.193, 7.492, 12.578], [9.651, 4.77, 6.086], [9.295, 4.494, 7.658], [0.639, 6.325, 8.983], [6.132, 10.405, 5.498], [3.072, 6.178, 5.256], [9.209, 4.885, 12.184], [4.128, 8.732, 5.726], [7.008, 7.414, 7.276], [8.808, 6.131, 5.751], [6.715, 4.896, 8.04], [2.352, 7.602, 7.322], [5.071, 0.665, 14.349], [8.712, 0.802, 5.1], [3.028, 6.537, 9.685], [2.51, 1.845, 7.411], [8.88, 0.806, 9.658], [6.953, 6.241, 11.933], [0.4, 3.815, 10.443], [8.52, 1.828, 24.536], [0.174, 8.856, 18.993], [3.244, 3.419, 20.385], [1.096, 6.88, 14.966], [2.182, 2.701, 18.539], [8.489, 3.579, 22.582], [3.625, 8.628, 17.067], [7.249, 3.994, 18.712], [0.835, 8.814, 24.61], [4.438, 1.762, 20.925], [7.161, 5.429, 20.694], [0.695, 8.449, 16.993], [4.644, 5.317, 23.066], [8.523, 8.821, 24.546], [8.487, 10.568, 22.59], [6.334, 7.405, 19.268], [5.764, 3.57, 22.77], [3.274, 1.821, 24.548], [8.492, 7.079, 22.581], [7.217, 1.779, 19.967], [0.519, 7.073, 22.781], [0.343, 5.536, 19.232], [1.965, 5.038, 20.336], [6.21, 8.935, 17.04], [3.275, 8.812, 24.536], [7.233, 7.07, 24.163], [9.624, 1.818, 20.963], [9.9, 5.325, 23.068], [4.452, 5.291, 20.909], [4.206, 1.35, 17.175], [7.228, 3.574, 24.162], [3.24, 7.05, 22.588], [8.124, 7.292, 20.524], [0.47, 1.695, 19.366], [9.9, 8.82, 23.079], [3.234, 10.574, 22.592], [3.235, 3.561, 22.583], [3.273, 5.308, 24.542], [9.9, 1.822, 23.075], [0.833, 1.823, 24.605], [0.83, 5.323, 24.6], [7.231, 10.572, 24.17], [3.288, 0.157, 20.496], [7.191, 9.072, 20.728], [0.512, 3.572, 22.784], [1.984, 10.568, 24.18], [6.084, 8.818, 24.594], [0.513, 10.57, 22.796], [2.328, 6.957, 16.492], [3.104, 6.856, 20.494], [6.079, 5.321, 24.592], [1.909, 1.838, 20.789], [8.52, 5.329, 24.533], [-0.212, 8.277, 15.231], [5.802, 5.344, 19.209], [7.765, 1.492, 16.999], [1.663, 10.295, 19.287], [1.983, 7.064, 24.173], [8.256, 0.16, 20.517], [9.732, 8.849, 20.898], [4.643, 1.822, 23.072], [4.641, 3.659, 18.92], [6.081, 1.827, 24.595], [9.386, 7.128, 18.887], [1.383, 7.446, 19.738], [4.651, 8.816, 23.07], [8.382, 3.657, 20.368], [5.759, 10.571, 22.786], [10.049, 3.603, 19.149], [1.984, 3.568, 24.171], [5.765, 7.067, 22.772], [8.718, 4.597, 16.39], [6.54, 5.281, 14.548], [9.34, 1.354, 16.178], [4.398, 3.686, 13.682], [9.376, 2.374, 14.851], [6.403, -0.068, 11.966], [4.866, 10.157, 19.053], [6.447, 6.018, 17.2], [2.593, 2.101, 16.807], [2.744, 10.45, 12.316], [0.606, 9.03, 13.152], [5.741, 1.269, 12.748], [1.408, 5.66, 17.559], [6.988, 2.38, 13.049], [2.128, 0.802, 15.666], [4.87, 4.489, 15.096], [5.153, 8.546, 18.316], [6.112, 2.274, 18.141], [3.888, 8.728, 20.903], [5.625, 3.383, 16.234], [3.006, 3.497, 15.891], [9.645, 5.406, 20.95], [0.364, 1.79, 17.179], [9.53, 10.191, 15.497], [3.9, 5.93, 15.638], [9.552, 0.112, 18.901], [3.934, 10.113, 15.591], [7.643, 5.802, 15.938], [4.659, 2.126, 11.435], [8.592, 7.304, 15.546]]}, "run_times": ["melt and quench of 2 cells with the learned potential PET-MAD, 64 runs (173 atoms): 3,303 to 6,552 s each on 4 vCPUs (AMD EPYC).", "r²SCAN relaxation, 128 runs (173 atoms): 122 to 1,024 s each on 16 vCPUs (AMD EPYC, Intel Xeon).", "HSE06 single point, 3 runs (173 atoms): 577 to 1,211 s each on 16 vCPUs (AMD EPYC, Intel Xeon)."]}